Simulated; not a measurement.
{"formula": "LiLa4PdO8", "space_group": "Cmmm", "property": "refractive index and optical absorption", "method": {"name": "r²SCAN by independent particles, moved to HSE06's gap, without excitons, local fields, phonons or spin–orbit coupling", "program": "dft", "known_error": "We have no test on magnets, and in our tests on 54 other crystals with direct gaps over 1.2 eV, it missed the refractive index measured below the gap by 3% on average."}, "notes": ["The onsets share the error of HSE06's gap. In our one test on a magnet of a 4d or 5d metal HSE06's gap was about 2 eV wider than the measured one, and in 44 magnetic insulators of 3d metals it missed by 0.7 eV on average.", "The remaining notes are on the crystal's structure and ground state.", "r²SCAN can choose the wrong magnetic order, or give one to a crystal that really has none."], "caution": "Some of these results are doubtful; see the notes after them.", "structure": {"cell": {"a": 5.707, "b": 12.537, "c": 5.708}, "sites": [["Li", "2a", 0, 0, 0], ["La", "4i", 0, 0.3518, 0], ["La", "4j", 0, 0.1491, 0.5], ["Pd", "2c", 0.5, 0, 0.5], ["O", "8m", 0.25, 0.25, 0.2488], ["O", "8o", 0.2536, 0, 0.2538]], "relaxed_in": "r²SCAN", "starting_structure": "a guess, made by putting other elements into another crystal's structure, and relaxing or resizing it with learned potentials"}, "values": {"refractive_index_at_long_wavelengths": 2.5, "electronic_permittivity": 6.26, "refractive_index_at_589_nm": 1.68, "refractive_index_at_589_nm_by_polarisation": {"along a": 1.71, "along b": 2.03, "along c": 1.56}, "birefringence_at_long_wavelengths": 0.509, "birefringence_at_589_nm": 0.474, "abbe_number": null, "onset_of_direct_absorption_at_1_per_μm_eV": 1.24, "onset_above_band_gap_eV": 0.0, "onset_of_direct_absorption_at_10_per_μm_eV": 1.4, "direct_absorption_at_589_nm_per_μm": 22, "efficiency_of_an_ideal_solar_cell_0.5_μm_thick_by_direct_absorption_percent": 32.6}, "ground_state": {"method": "r²SCAN", "program": "dft", "energy_above_hull_meV_per_atom": 13, "magnetic_order": "antiferromagnetic"}, "notes_on_the_results": {"notes": ["Every transition is moved up by 1.00 eV, which makes the least direct gap 1.24 eV, as in HSE06. That is also its band gap.", "The transition across r²SCAN's least direct gap is forbidden or nearly so: its Kane energy 2|p|²/m is under 0.01 eV. No transition at that point up to 3.0 eV higher has a mean Kane energy of 1 eV.", "The polarisations' onsets lie close together: their spread, from where one reaches 1 per μm to where all do, is 0.04 eV.", "Up to 8 eV, the mean ε₂, smoothed by 0.1 eV, has peaks of 6.8 at 1.6 eV, 3.8 at 5.9 eV and 5.0 at 7.2 eV.", "Light of 589 nm lies above the direct gap, so the index there is the real part of a complex one, which we haven't tested and which can change fast with the wavelength. The mean index doesn't rise from 656 nm to 486, where it is 2.11 and 1.66, so it has no Abbe number.", "Sunlight (AM1.5G) offers 38.1 mA/cm² above the band gap of 1.24 eV, of which a film 500 nm thick on a mirror, with no reflection at its front, absorbs 37.5. With only the radiative loss of a perfect absorber with that gap, a film's efficiency would be 32.6%. That is as uncertain as the absorption near the edge.", "The shift exceeds the gap that it corrects, so the strength of the absorption near the edge is uncertain. Where that absorption is strong, the index is uncertain too, even at long wavelengths. In a magnet one shift for all transitions is crude, and those within an ion's own shell, which colour many such crystals, are missing. r²SCAN misplaces the f levels of La, so the transitions from or to them are unreliable.", "The order of its spins splits polarisations that the given structure makes alike, so the spread of the onsets is unsure, and the birefringence may owe something to that order.", "HSE06 can hold up moments and open a false gap in a compound of a 4d or 5d metal that is really a metal, as many ruthenates and molybdates are.", "The remaining notes are on the crystal's structure and ground state.", "Without a U, the gap in r²SCAN of a compound with moments on an open d shell can be several times too narrow."]}, "run_times": {"this_property": ["HSE06 single point with band energies (28 atoms, 18 k-points, bands at 7 k-points, spin-polarised): 33 s on 16 vCPUs (AMD EPYC).", "r²SCAN single point with independent-particle optics (28 atoms, 288 k-points, 144-point k-mesh for the optics, 306 bands, k·p interpolation between the k-points, spin-polarised): 6.2 min on 16 vCPUs (Intel Xeon).", "r²SCAN single point with independent-particle optics (28 atoms, 288 k-points, 1 k-point for the optics, 139 empty bands, spin-polarised): 3.8 min on 16 vCPUs (Intel Xeon).", "Together these used 2.8 vCPU-hours."]}}